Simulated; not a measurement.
{"formula": "Rb2Ag2HgCl6", "space_group": "R-3m", "property": "electric field gradients and quadrupole couplings", "method": {"name": "r²SCAN+rVV10", "program": "dft", "known_error": "These runs use's own PAW data, which differ from the ground state's."}, "notes": ["The gradients are for atoms at rest. Vzz is the tensor's principal value of largest size. A coupling is the size of eQVzz/h, for the isotope's tabulated quadrupole moment Q (Stone, IAEA, INDC(NDS)-0833, 2021).", "Spin–orbit coupling is left out, which can move the gradients at and beside Hg. In our tests it moved some heavy elements' by next to nothing, and Bi's in Bi₂Se₃ by over half.", "We haven't compared a gradient at Hg with measurement, so the known error doesn't cover it.", "The remaining notes are on the crystal's structure and ground state.", "r²SCAN+rVV10 puts Cu's and Ag's filled d levels too high, so such a compound's gap is typically 1 to 2 eV too narrow, and can close."], "values": {"sites": {"Rb": {"Vzz_1e21_V_per_m2": -0.046, "asymmetry": 0.0, "isotope": "87Rb", "quadrupole_coupling_size_MHz": 0.15, "highest_NQR_line_MHz": 0.075}, "Ag": {"Vzz_1e21_V_per_m2": 19.6, "asymmetry": 0.0}, "Hg": {"Vzz_1e21_V_per_m2": -3.61, "asymmetry": 0.0, "Vzz_axis": "along c", "isotope": "201Hg", "quadrupole_coupling_size_MHz": 33.8, "highest_NQR_line_MHz": 16.9}, "Cl": {"Vzz_1e21_V_per_m2": 11.9, "asymmetry": 0.37, "isotope": "35Cl", "quadrupole_coupling_size_MHz": 23.5, "highest_NQR_line_MHz": 12.0}}}, "structure": {"cell": {"a": 7.779, "c": 18.977}, "sites": [["Rb", "6c", 0, 0, 0.2284], ["Ag", "6c", 0, 0, 0.4252], ["Hg", "3a", 0, 0, 0], ["Cl", "18h", 0.1518, 0.8482, 0.0889]], "relaxed_in": "r²SCAN+rVV10", "starting_structure": "a calculated one from the Alexandria database"}, "ground_state": {"method": "r²SCAN+rVV10", "program": "dft", "energy_above_hull_meV_per_atom": 105, "magnetic_order": "none"}, "run_times": {"this_property": ["r²SCAN+rVV10 single point with electric field gradients (11 atoms, 5×5×5 k-mesh): 23 s on 4 vCPUs (Intel Xeon)."]}}